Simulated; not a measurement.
{"step": "Rh(CH2CHCHCH2)(Cp)* → Rh(CH2CHCCH2)(Cp)* + H*", "covered_by": "O*, 14 in the cell, or 7.9 a nm²", "abbreviations": {"Cp": "cyclopentadienyl, C5H5"}, "face": "Rh(211)", "about": "Part of a network of reactions for the thermal atomic layer deposition of Rh on itself. The slab was cut from the crystal at rev-vdW-DF2's lattice (a = 3.811 Å), and is 8.4 Å thick, with its lowest 50% of atoms held. It has (111) terraces three atoms wide, between (100) steps. In rev-vdW-DF2's tests of this slab with Cl, CO and an adatom, a finer k-mesh than the energies' moved an energy of adsorption by up to 0.02 eV (1.3%), a wider cell (where the site was the same) by 0.006 eV (0.4%), and more held layers by 0.03 eV (1.7%), where the percentages are of those energies' mean size. The clean slab has no moment in rev-vdW-DF2, but r²SCAN+rVV10 has a magnetic state that is 2 meV an atom lower, which isn't used.", "method": "Plane-wave PAW DFT in our DFT code. rev-vdW-DF2 made the structures and vibrations, from starts that learned potentials proposed, and r²SCAN+rVV10, optB88-vdW and RPBE are single points on those structures. optB88-vdW is close kin to rev-vdW-DF2, so their agreement shows little. RPBE has no dispersion, so it binds large fragments too weakly, to the slab and to each other. A star marks what is adsorbed. Energies are electronic, with no zero-point energy unless they say so. PET-MAD ran with D3 dispersion. The slab is Rh120, with its lowest 60 atoms held, in a cell of 1.78 nm² by 27.5 Å, with a dipole correction. Its k-mesh is 2×2 shifted for structures and 2×2 shifted for energies, which are extrapolated from a Gaussian smearing of 0.2 eV. Each energy had a search for lower electronic states. rev-vdW-DF2's also tested for a magnet, and the other methods have spin only where it found one. In a bond or a structure the slab's atoms are marked (s) and the layer's (l), and z is from the slab's highest atom under the layer alone. Atoms count as bonded within 1.22 times the sum of their covalent radii plus 0.1 Å, and hollows of different stacking aren't told apart. Wavenumbers are with the slab held still, so by the reduced mass the stretch of a bond to one of its atoms is too low, by up to about half where that atom is much the lighter. The layer is held still too, so the stretch of a heavy atom's bond to one of its light atoms can be several times too low. The layer's copies are spectators, and whatever the equation names is added to them. Every structure has that same count, which stay whole on the slab but are arranged anew, and its energy is taken against the layer alone, as its own search arranged it, which needn't be the lowest way. What is added can squeeze the spectators into the rest of a small cell, which can cost more than on a wide face at this coverage. Only a metal atom that is added, bare or in a complex, may bond to spectators, and not if one of its ligands is their like. Any other bond to one counts as another species, and so as another step. Whether such a layer would form, or last at a process's temperature, isn't tested here. Each reactant and product is at its lowest found, in a cell of its own with the whole layer. But Rh(CH2CHCHCH2)(Cp)* was sought by landing the free molecule, so a lower form may lie behind a barrier. A path may pass through such a form, and the values still count from the given one.", "the_layer_alone_in_rev-vdW-DF2": {"copies_by_their_bonds": {"O to 3 Rh": 13, "O to 2 Rh": 1}}, "search": "The learned potential PET-MAD began 18 scans and 40 guesses with the bonds half made, tried tops in 64 further arrangements of the spectators, and refined the lowest. DFT tried 3 of its lowest paths, and a lower one may exist. Moves between sites, of the spectators too, are taken to be faster than the step.", "known_errors": ["Against 15 barriers of small molecules on Ru, Rh, Ir and NiAl, derived from measurements (three are those of functionals that match molecular beams, one of them RPBE), the mean absolute error was 0.41 eV (46% of the mean size) in rev-vdW-DF2, 0.50 (55%) in r²SCAN+rVV10, 0.35 (39%) in optB88-vdW and 0.16 (18%) in RPBE. On average rev-vdW-DF2 put the 7 from the gas 0.56 eV (77%) too low, the 5 splittings on the surface 0.29 eV (31%) too low and the 3 recombinations 0.28 eV (22%) too high. In rev-vdW-DF2, 29 differences between them of over 0.2 eV (0.87 on average) were 58% off, and 86% had the right sign. So rev-vdW-DF2 missed our pass mark (0.2 eV and 25%, with differences under 50% off and 85% right in sign). RPBE met it. Trends between faces are barely tested. No measured case had a halogen, a precursor or a large ligand, or was on Mo or a silicide.", "In all 26 whole reactions that were checked against tabulated enthalpies (of metal halides, carbonyls and RuO₄), all four methods put the way from the gaseous precursor to the film too far uphill, by a mean 1.6 to 1.9 eV a molecule (47% to 57% of the mean size). Their spread doesn't show this error, and how it's shared among the steps is unknown.", "That check is of clean faces. Among spectators only two values were checked, water's binding among O on Ru and CO's barrier to burning among O on Rh (with 0.44 of a layer, against the measured 0.5), and the mean absolute error was 0.18 eV (20% of the mean size) in rev-vdW-DF2, 0.33 (37%) in r²SCAN+rVV10, 0.18 (21%) in optB88-vdW and 0.27 (30%) in RPBE. These are too few for a pass.", "A lower arrangement may exist. A fragment that is no step's reactant has seldom had such a start.", "Of 161 random states and tops on covered faces, a search twice as long from another seed found one lower by over 0.1 eV for 29 (18%), by 1.12 eV at most, and only a higher one for 25. It found one for 1 of the 2 that had none.", "In 14 random cases with no spin in the narrower cells, VASP's r²SCAN+rVV10 gave the saddles' heights over their two ends within 0.008 eV of this program's on average (1.0% of their mean size), and 0.04 eV at worst."], "outcome": "The top is a saddle that was converged on DFT's forces, with a negative curvature along its mode. DFT relaxations from its two sides gave the structures before and after it. Those could stop at 0.05 eV/Å, so either may be a shelf and no true minimum.", "top_above_the_reactants_eV": {"covered": {"rev-vdW-DF2": 1.07, "r²SCAN+rVV10": 0.96, "optB88-vdW": 1.04, "RPBE": 0.68, "range": "0.39 eV, 42% of their mean size (0.11 eV without RPBE)"}, "clean": {"r²SCAN+rVV10": 1.0, "optB88-vdW": 1.13, "RPBE": 1.17}}, "top_above_the_free_molecule_eV": {"covered": {"rev-vdW-DF2": -0.87, "r²SCAN+rVV10": -1.36, "optB88-vdW": -0.99, "RPBE": 1.43, "range": "2.79 eV, 240% of their mean size (0.49 eV without RPBE)", "signs": "differ, but only by RPBE's"}, "clean": {"r²SCAN+rVV10": -3.38, "optB88-vdW": -2.66, "RPBE": -0.08}}, "rise_of_the_top_from_the_clean_face_eV": {"r²SCAN+rVV10": 2.01, "optB88-vdW": 1.67, "RPBE": 1.51, "signs": "agree"}, "entrance": "PET-MAD pressed the molecule through the layer onto the slab and lifted it off in several ways, and DFT relaxed only the highest point of the lowest one or two, with the height of its centre held and springs that keep its bonds from stretching far, which can raise it. A point whose layer then moved by over 0.8 Å is passed over, so the easiest way in may be lower. It lay 2.5 Å from the slab, and at -0.94 eV against the free molecule in rev-vdW-DF2. So no clear barrier over the gas was seen, but the potential may hide one further in. In rev-vdW-DF2 it takes 0.7 eV/Å to hold it there, so it's on a steep slope, and the top lies elsewhere. The layer moved by up to 0.4 Å in that relaxation, so a point further in may lie higher.", "rates": {"about": "By transition-state theory, at kT/h over the highest in free energy of the top and the two sides, with no tunnelling, diffusion or count of equivalent paths. Where two fragments meet, a constant is per site, and is to be multiplied by both coverages. The adsorbate's atoms vibrate harmonically on a rigid slab, with imaginary modes and those under 50 cm⁻¹ raised to that, which understates the entropy of what is loosely bound. They leave out the layer's own vibrations and the entropy of its arrangements. The products apart have no energy here, so no rise to them is counted.", "°C": [200, 300, 400], "forward": {"rev-vdW-DF2_zero_point_change_to_the_top_eV": -0.15, "rev-vdW-DF2_prefactor_over_the_top_at_300_°C_per_s": "4.3e+13", "log10_rate_constant_per_s": {"rev-vdW-DF2": [3.7, 5.5, 6.8], "r²SCAN+rVV10": [4.9, 6.5, 7.6], "optB88-vdW": [4.0, 5.7, 7.0], "RPBE": [7.9, 9.0, 9.7], "range": [4.2, 3.5, 2.9], "range_without_RPBE": [1.2, 1.0, 0.8]}}, "from_the_gas": {"about": "Of an ideal gas that is trapped at every collision, and then either leaves or takes this step, on 15 sites a nm². It assumes a free way to where the path begins, which may be a ready hole in the layer, so the real chance may be orders of magnitude lower.", "collisions_per_site_and_s_at_10_Pa": [5400.0, 4900.0, 4500.0], "log10_chance_per_collision_if_the_way_in_is_free": {"rev-vdW-DF2": [0.0, 0.0, 0.0], "r²SCAN+rVV10": [0.0, 0.0, 0.0], "optB88-vdW": [0.0, 0.0, 0.0], "RPBE": [-19.4, -16.8, -14.9], "range": [19.4, 16.8, 14.9], "range_without_RPBE": [0.0, 0.0, 0.0]}}}, "in_rev-vdW-DF2": {"apart": {"Rh(CH2CHCHCH2)(Cp)*": "Rh to 5 Rh; C to 1 Rh (×5)"}, "along_the_path": {"before": {"eV_against_the_top_on_the_structures_mesh": -0.56, "parting_C7–H8_Å": 1.1, "bonded": "Rh to 3 Rh; C to 1 Rh (×3)"}, "top": {"eV_against_the_top_on_the_structures_mesh": 0.0, "parting_C7–H8_Å": 1.43, "bonded": "Rh to 3 Rh; C to 1 Rh (×3); H to 1 Rh"}, "after": {"eV_against_the_top_on_the_structures_mesh": -0.53, "parting_C7–H8_Å": 2.35, "bonded": "Rh to 3 Rh; C to 1 Rh (×3); H to 2 Rh"}}, "at_the_top": {"bonds_to_the_slab_Å": {"Rh1–Rh(s)": [2.59, 2.7, 3.01], "C2–Rh(s)": [2.16], "C5–Rh(s)": [2.26], "C7–Rh(s)": [2.03], "H8–Rh(s)": [1.72]}, "own_bonds_Å": {"C2–C5": 1.41, "Rh1–C7": 2.2, "C5–C7": 1.48, "Rh1–C9": 2.16, "C7–C9": 1.42, "Rh1–C12": 2.23, "Rh1–C14": 2.25, "C12–C14": 1.44, "Rh1–C16": 2.25, "C14–C16": 1.43, "Rh1–C18": 2.22, "C16–C18": 1.43, "Rh1–C20": 2.21, "C12–C20": 1.42, "C18–C20": 1.44}, "bader_charge_e": 0.37, "bader_charges_e": {"Rh1": 0.4, "C2": -0.08, "C5": -0.06, "C7": -0.21, "C9": -0.08, "C12": -0.07, "C14": -0.11, "C16": -0.07, "C18": -0.08, "C20": -0.07}, "work_function_eV": {"the_layer_alone": 5.82, "with_it": 4.78}, "wavenumbers_cm-1": "800i 46 60 65 100 104 121 142 187 240 264 307 330 336 346 410 426 520 547 560 563 720 731 788 801 802 805 819 824 839 885 894 895 911 921 982 992 1014 1034 1042 1079 1098 1197 1240 1275 1322 1335 1369 1392 1405 1428 1450 1559 3007 3024 3031 3067 3094 3121 3132 3138 3144 3156", "to_the_nearest_spectators_Å": ["H6–O(l) 2.54", "H17–O(l) 2.57", "H10–O(l) 2.84"], "structure_Å": "Rh1 0.00 0.00 1.80; C2 1.40 -3.36 1.97; H3 1.74 -4.29 2.43; H4 0.33 -3.14 2.05; C5 2.33 -2.32 1.77; H6 3.39 -2.52 1.95; C7 1.99 -0.90 1.54; H8 2.73 -0.46 0.40; C9 2.05 0.20 2.43; H10 2.43 1.17 2.08; H11 2.19 0.00 3.50; C12 -1.73 1.11 2.67; H13 -1.89 2.16 2.46; C14 -2.24 0.01 1.89; H15 -2.95 0.09 1.07; C16 -1.77 -1.21 2.48; H17 -2.00 -2.21 2.11; C18 -0.96 -0.87 3.60; H19 -0.45 -1.57 4.26; C20 -0.94 0.57 3.72; H21 -0.41 1.14 4.47; Rh(s) -1.18 0.09 -0.97; Rh(s) 0.59 1.79 -0.13; Rh(s) 1.22 -0.81 -0.33; Rh(s) 1.89 -3.44 -0.14; O(l) 4.95 -2.63 -0.04; O(l) -3.60 -2.61 0.14; O(l) 3.78 2.54 0.00"}}, "notes": ["In RPBE the reactant lies above the free molecule at this structure, so barriers and rates from that state mean little there."], "notes_on_the_results": {"doubts": ["The top, with the layer, moves an atom of the slab by about 0.86 Å, so it doesn't simply lie on the face as that was cut."]}, "run_times": ["a search for a fragment's layers with the learned potential PET-MAD (160 atoms): 5,590 s on 16 vCPUs (Intel Xeon).", "anneals by molecular dynamics, and relaxations with a learned potential, and not DFT (134 atoms): 45 s on one shared H100.", "relaxations with a learned potential, and not DFT (134 atoms): 1 s on one shared H100.", "rev-vdW-DF2 relaxation of a slab in our DFT code, 5 runs (134 atoms): 199 to 1,100 s each on 16 vCPUs (AMD EPYC, Intel Xeon).", "rev-vdW-DF2 single point on a slab in our DFT code, with a search for lower electronic states, 4 runs (134 to 155 atoms): 84 to 1,019 s each on 16 vCPUs (AMD EPYC, Intel Xeon).", "a search for a fragment's poses with the learned potential PET-MAD (141 atoms): 1,648 s on 16 vCPUs (AMD EPYC).", "a search for a step's saddles with the learned potential PET-MAD, 2 runs (141 to 155 atoms): 2,614 to 2,711 s each on 16 vCPUs (Intel Xeon).", "a search for a fragment's poses among spectators with the learned potential PET-MAD (155 atoms): 2,344 s on 16 vCPUs (AMD EPYC).", "rev-vdW-DF2 search for a saddle and its ends in our DFT code, with the learned potential PET-MAD choosing the steps (155 atoms): 8,789 s on 16 vCPUs (Intel Xeon).", "r²SCAN+rVV10 single point on a slab in our DFT code, with a search for lower electronic states, 2 runs (134 to 155 atoms): 738 to 945 s each on 16 vCPUs (Intel Xeon).", "optB88-vdW single point on a slab in our DFT code, with a search for lower electronic states, 2 runs (134 to 155 atoms): 98 to 124 s each on 16 vCPUs (AMD EPYC).", "RPBE single point on a slab in our DFT code, with a search for lower electronic states, 2 runs (134 to 155 atoms): 69 to 99 s each on 16 vCPUs (AMD EPYC).", "rev-vdW-DF2 force constants of an adsorbate by finite differences in our DFT code, 4 runs (155 atoms): 1,931 to 5,773 s each on 16 vCPUs (AMD EPYC, Intel Xeon)."]}